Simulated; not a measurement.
{"formula": "MgSiO3", "space_group": "P2_1/c", "property": "point defect", "of": {"defect": "P on Si's site", "site": ["Si", "4e", 0.0536, 0.1629, 0.825]}, "method": {"name": "r²SCAN supercell at one k-point, searched from several starting structures in PBEsol, corrected for its size, and set against HSE06's band edges, with the energies of the states that are stable or nearly so from a larger supercell of 160 atoms", "program": "VASP 6.6.1, with our DFT code for the band edges and the permittivity, and pydefect 0.10.1 for the correction", "known_error": "Twenty donors' levels were 0.15 eV from measured ones on average, but the seven deeper than 0.1 eV were 0.4 off and the worst 1.4; formation energies were 0.5 eV off for Schottky and Frenkel pairs, nearly all in halides, and a like calculation of neutral oxygen vacancies was 0.8 eV off; those tests had no larger supercell."}, "notes": ["Only the nearest neighbours are listed, so longer bonds may be left out. An element's sites are numbered in the order in which the structure lists them. HSE06 often makes so wide a gap too narrow, by a few tenths of an eV or, in the widest, by over 2 eV, so levels may lie further from one edge or both than is given, and one just inside the true gap may be missed. The edges' error also passes into the formation energies of charged states, and of those with a shallow or localised carrier.", "The remaining notes are on the crystal's structure and ground state.", "The gap in r²SCAN is typically 20 to 30% too narrow, by our tests."], "values": {"host_band_gap_eV": 6.72, "stable_charges": [1, -1], "transition_levels": [{"charges": "+1/-1", "above_valence_band_eV": 4.88, "below_conduction_band_eV": 1.85}], "formation_energy_with_fermi_level_at_valence_band_top_eV": {"+1": -2.81, "0": 2.55, "-1": 6.95}, "formation_energy_with_fermi_level_in_mid_gap_eV": 0.55, "growth_for_these_energies": {"favours_the_defect": "most", "chemical_potentials_from_elements_at_0_K_eV": {"P": 0.0, "Si": -1.75}, "in_equilibrium_with": ["elemental P", "solid SiO₂ from the Materials Project", "solid Mg₃(PO₄)₂ from the Materials Project"]}, "capture_of_a_carrier": {"charge_before": -1, "captures": "hole", "zero_phonon_line_eV": 4.4, "relaxation_energy_eV": 1.93, "mean_phonon_energy_meV": 66, "huang_rhys_factor": 29.1, "classical_barrier_to_nonradiative_capture_eV": 0.79, "emission_peak_if_radiative_eV": 2.47, "emission_width_at_300_K_eV": 0.91}}, "structure": {"cell": {"a": 9.375, "b": 8.81, "c": 5.166, "beta": 103.28}, "sites": [["Mg", "4e", 0.2441, 0.0127, 0.4573], ["Mg", "4e", 0.2489, 0.6536, 0.4652], ["Si", "4e", 0.0536, 0.1629, 0.825], ["Si", "4e", 0.4567, 0.159, 0.2527], ["O", "4e", 0.1057, 0.193, 0.1543], ["O", "4e", 0.1239, 0.6604, 0.7474], ["O", "4e", 0.1344, 0.0176, 0.7447], ["O", "4e", 0.3665, 0.6604, 0.1797], ["O", "4e", 0.3769, 0.5009, 0.6979], ["O", "4e", 0.3938, 0.2185, 0.5115]], "relaxed_in": "r²SCAN", "starting_structure": "a measured one from the Crystallography Open Database"}, "ground_state": {"method": "r²SCAN", "program": "our DFT code", "energy_above_hull_meV_per_atom": 0, "magnetic_order": "none"}, "notes_on_the_results": {"notes": ["Charges from +1 to −1 were calculated, in a supercell of 80 atoms whose images lie 9.6 Å apart. There, at one mean-value k-point, away from Γ, VASP relaxed 32 defect structures with PBEsol, and then, with r²SCAN, the best at each charge that the defect held. A relaxation stops, often at its first step in the second functional, once it is predicted to gain under 4 meV more in the first or 8 meV in the second, and that gain is counted. One that runs out of steps may have up to 50 meV left. The size correction (after Kumagai and Oba) uses a static permittivity of 6.0 to 7.5 by axis. Each of two sites of Si had its own search through the charges. The numbers here are for the site Si1, on which the defect costs least in r²SCAN, to within 0.05 eV, at a charge of −1.", "Aligned by the mean electrostatic potential, HSE06's valence-band top lies 0.88 eV below r²SCAN's, and its conduction-band bottom 0.22 eV above r²SCAN's, whose gap is 5.63 eV with the supercell's settings. Unless it is said below, a deep level stays put while those edges move, so its depth changes by that edge's shift.", "With r²SCAN, VASP also relaxed the states that are stable or nearly so in a larger supercell, of 160 atoms whose images lie 12.3 Å apart, and corrected them likewise. That changed their energies by −0.01 eV at +1, −0.06 eV at 0 and −0.13 eV at −1. The results include those changes, while the structures, the relaxation that follows a capture and any other state's energy are the first cell's. Counting from the valence-band top, the first cell alone gave (+1/−1) at 4.94 eV.", "The level (+1/−1) takes more than one electron at once (negative U), and there the charge 0 lies 0.48 eV higher.", "At a charge of +1, it has 4 O at 1.51 to 1.59 Å, where Si had 4 O at 1.59 to 1.68 Å. At a charge of −1, it has 3 O at 1.59 to 1.68 Å, where Si had 4 O at 1.59 to 1.68 Å (of which 1 O is now 2.63 Å away), and one O atom has moved 1.1 Å away from the defect's site.", "At a charge of −1 the defect can capture a hole from the valence-band top, which frees 4.40 eV. The atoms then move, by 3.5 amu^½ Å in mass-weighted distance, and give 1.93 eV to phonons, so the emission peaks at 2.47 eV. Of that relaxation, 0.44 eV is the correction for the cell's size, mostly for the ions' polarisation beyond it. The motion and its forces are only those within the cell. By the forces that set off that motion, the phonons' mean energy is 66 meV, and so the Huang–Rhys factor is 29. That makes the band 0.84 eV wide at half its height in the cold, and 0.91 eV at 300 K. The two states' parabolas cross 0.79 eV up, which is the classical barrier to capture without light. Any error in HSE06's gap passes into these energies. This capture is at the level (0/−1), 4.40 eV above the valence-band top and 2.32 eV below the conduction-band bottom. That isn't among the levels above, since the state at a charge of 0 misses being stable by 0.48 eV where it comes nearest. In that state, with one unpaired electron and 68% of the atoms' spin on one P and one O, it has 3 O at 1.55 to 1.68 Å, where Si had 4 O at 1.59 to 1.68 Å (of which 1 O is now 1.94 Å away). Stiff modes rule the phonons' mean energy, so the Huang–Rhys factor is a lower bound. The hole is taken from its band's edge, though by this method it first traps itself in this crystal, by 1.08 eV, which would lower the zero-phonon line by as much. In our tests in GaN, this method's emission peaks were 0.15 to 0.9 eV too low.", "The levels on the other site are only for information, and are from r²SCAN's energies in the first supercell, counted from HSE06's valence-band top. On Si2 it costs 0.31 eV less in mid-gap, and has (+1/0) at 5.17 eV; (0/−1) unsettled at 5.82 eV.", "O₂ is taken as no richer than at 1000 K and 1 bar, and all else is at 0 K. With the Fermi level less than 2.81 eV above the valence-band top its energy is below zero, so it would form until it had pushed the Fermi level back."]}, "run_times": {"this_property": ["Our DFT code, r²SCAN single point (40 atoms, 24 k-points): 24 s on 4 vCPUs (Intel Xeon 6975P-C).", "Our DFT code, HSE06 single point with band energies (40 atoms, 16 k-points, bands at 4 k-points): 3.5 min on 16 vCPUs (AMD EPYC).", "Our DFT code, r²SCAN single point with band energies (40 atoms, 54 k-points, bands at 4 k-points): 43 s on 4 vCPUs (AMD EPYC 7R13).", "Our DFT code, r²SCAN DFPT Γ-point phonons, permittivity and Born charges with their ground state (40 atoms, 24 k-points, further k-points of its own for the field's response): 2.1 min on 16 vCPUs (AMD EPYC).", "pydefect, finite-size charge corrections, 38 runs: 1 to 4 s each on 4 vCPUs, summing to 86 s.", "Its runs, timed or not, include those on the perfect crystal, and any on an element, but not those behind its hull of competing phases."]}}